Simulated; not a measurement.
{"formula": "Sr2Pd3SnAs4", "space_group": "P-4m2", "property": "band gap", "method": {"name": "HSE06, without phonons or spin–orbit coupling, but for the values that name the coupling", "program": "dft", "known_error": "In our tests HSE06 closed several narrow gaps, of up to 0.3 eV, and an optical one of 0.75 eV. A zero can also be false where the real crystal has a lower symmetry."}, "structure": {"cell": {"a": 4.538, "c": 10.453}, "sites": [["Sr", "2g", 0, 0.5, 0.2677], ["Pd", "1a", 0, 0, 0], ["Pd", "2g", 0, 0.5, 0.6105], ["Sn", "1b", 0.5, 0.5, 0], ["As", "1c", 0.5, 0.5, 0.5], ["As", "1d", 0, 0, 0.5], ["As", "2g", 0, 0.5, 0.8498]], "relaxed_in": "r²SCAN", "starting_structure": "a calculated one from the Alexandria database"}, "values": {"band_gap_eV": 0.0, "band_gap_with_spin_orbit_eV": 0.0}, "ground_state": {"method": "r²SCAN", "program": "dft", "energy_above_hull_meV_per_atom": 107, "band_gap_eV": 0.0, "band_gap_with_spin_orbit_eV": 0.0, "magnetic_order": "none"}, "notes_on_the_results": {"notes": ["When HSE06 is made self-consistent with spin–orbit coupling, there is still no gap."]}, "run_times": {"this_property": ["HSE06 single point with band energies (10 atoms, 72 k-points, bands at 9 k-points): 26 s on 16 vCPUs (AMD EPYC).", "r²SCAN+SOC single point with band energies (10 atoms, 128 k-points, with a search for the band edges over many further k-points): 21 s on 16 vCPUs (AMD EPYC).", "HSE06+SOC single point with band energies (10 atoms, 72 k-points, bands at 4 k-points): 4.6 min on 32 vCPUs (Intel Xeon).", "Together these used 2.7 vCPU-hours."]}}